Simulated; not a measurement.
{"what": "The passage of one Mo atom through monolayer h-BN with no defect, at 6% biaxial tension.", "series": ["Metals through monolayer h-BN with no defect, at 6% biaxial tension (the metal changes)", "Mo through monolayer h-BN with no defect, under biaxial tension (the strain changes)"], "method": "Plane-wave PAW DFT in our DFT code, with a smooth cutoff about 510 eV, Gaussian smearing of 0.01 eV, a dipole correction and a search for lower electronic states at each minimum and top. Structures, and every value that names no other method, are from r²SCAN+rVV10 on Γ alone, at its own lattice constant. The values of HSE06+rVV10, rev-vdW-DF2, RPBE are single points at those structures, and not their own minima or saddles. HSE06's rVV10 has our DFT code's own fitted damping. RPBE has no dispersion. The periodic cell is neutral, with one guest, and the sheet free-standing, with no substrate, metal film or field. Energies are static, with no zero-point or thermal terms, and with collinear spin and no spin–orbit coupling.", "search": "The learned potential PET-MAD-S 1.6 proposed the structures: it dropped the atom on up to ten spots of each face (or of one, where they're alike) and put it at 16 random places in the sheet, all within 2.3 Å of the cell's middle, and relaxed 6 ways through, of which 2 had their minima relaxed in DFT. The minima and tops given here were then relaxed in r²SCAN+rVV10, with every atom free and the cell fixed, the tops by a climbing elastic band. The atom was also dropped on any of the usual sites that those lacked in r²SCAN+rVV10 itself. The path is the lowest over all those hops, which may be joined through copies by symmetry. Hops that looked far lower than the highest weren't climbed. No path was tried on which the atom stays behind in place of one of the sheet's, so a lower route may exist.", "lab_check": "The barriers are unchecked, as we found no measured one for a metal's passage through a known opening. Against related measurements, mostly on supported sheets or bulk crystals, r²SCAN+rVV10 missed two of our marks. Taking a top under the free atom's energy plus 0.3 eV as passable, it gave 4 of 5 reported outcomes (3 of them inferred with DFT's help), but not the only one that was blocked, Au at bilayer silica. For K on graphene it gave a binding 46% (0.46 eV) stronger, and a height just over 7% lower, than those on graphite, against marks of 25% and 7%. It met our marks on 6 bond lengths in graphene's holes (1.2% off on average; 4 are EXAFS fits of N-doped carbon powders) and on adatoms' sites and magnetism (5 of 6 right, but not Co's site).", "known_errors": "The search can miss a lower path or minimum. A second one, with other random starts and twice the effort, moved 5 of 58 random cases' barriers by over 0.1 eV: one down by 0.4 eV (53%), and four up by 8 to 14%. Another learned potential led DFT to a barrier over 0.1 eV lower in 2 of 27 (by 4 to 5%), and to such a deeper minimum in 1 of 28 (by 7% of its binding). Cells about twice as large moved 10 barriers by 0.05 eV on average (1.5% of their mean, but 45% of the smallest), and their binding energies by up to 7%, though the cases that depend most on the k-mesh weren't among them. In 4 cases VASP, on the same structures, differed by up to 0.02 eV in the barrier (at most 8%) and up to 0.13 eV in the binding energy (29% of that one).", "definitions": "A minimum counts if the guest has pulled none of the sheet's atoms from its place, or else only where no other was found. A landing is the lowest such one that an atom dropped from that side relaxed into, which can lie within the sheet, or at which the proposed paths stopped at over 0.5 Å from the middle on that side, if the way from there has the same top. A barrier is the path's top over that landing, so it leaves out the energy to get away again afterwards. The binding energy is the free atom's and the empty sheet's, less that of the deepest minimum that counts, which needn't lie on the path. A height is over the sheet's middle plane, as that lies about the atom. The solid metal is bcc Mo.", "empty_sheet": {"cell": "B36N36", "unstrained_lattice_constant_A": 2.499, "faces_are_alike": true, "widest_straight_channel_radius_to_the_nuclei_A": 1.53, "buckling_A": 0.0, "cell_moment_muB": {"r²SCAN+rVV10": 0.0, "HSE06+rVV10": 0.0, "rev-vdW-DF2": 0.0, "RPBE": 0.0}, "highest_filled_and_lowest_empty_level_from_the_upper_vacuum_eV": {"r²SCAN+rVV10": [-6.24, -1.36], "HSE06+rVV10": [-6.78, -1.17]}}, "free_atom_moment_muB": {"r²SCAN+rVV10": 6.0, "HSE06+rVV10": 6.0, "rev-vdW-DF2": 6.0, "RPBE": 6.0}, "outcome": "In r²SCAN+rVV10 the cell's moment is 6 μB at the upper landing and 0 at the top, so the barrier assumes that the spin changes freely on the way.", "energies": {"barrier_from_above_eV": {"r²SCAN+rVV10": 3.45, "HSE06+rVV10": 3.46, "rev-vdW-DF2": 2.66, "RPBE": 3.42}, "binding_energy_eV": {"r²SCAN+rVV10": 0.3, "HSE06+rVV10": 0.27, "rev-vdW-DF2": 0.32, "RPBE": -0.1}, "top_over_the_free_atom_eV": {"r²SCAN+rVV10": 3.15, "HSE06+rVV10": 3.19, "rev-vdW-DF2": 2.34, "RPBE": 3.52}, "deepest_minimum_over_the_solid_metal_eV": {"r²SCAN+rVV10": 5.7}, "top_over_the_solid_metal_eV": {"r²SCAN+rVV10": 9.14}}, "agreement": {"barrier_from_above": "The 4 functionals span 0.80 eV (23% of r²SCAN+rVV10's value), and agree on the sign.", "binding_energy": "The 4 functionals span 0.42 eV (140% of r²SCAN+rVV10's value), and differ in sign.", "top_over_the_free_atom": "The 4 functionals span 1.18 eV (37% of r²SCAN+rVV10's value), and agree on the sign."}, "rates": {"about": "log₁₀ of the passages a second of an atom at the upper landing, by Arrhenius's law with an assumed, and not calculated, attempt frequency of 10¹³ per second. It leaves out getting away on the far side, and the atom's leaving by easier ways.", "at_100_C": {"r²SCAN+rVV10": -33.6, "HSE06+rVV10": -33.7, "rev-vdW-DF2": -22.9, "RPBE": -33.2, "spread_in_decades": 10.8}, "at_400_C": {"r²SCAN+rVV10": -12.8, "HSE06+rVV10": -12.9, "rev-vdW-DF2": -6.9, "RPBE": -12.6, "spread_in_decades": 6.0}}, "landing_from_above": {"height_A": 2.76, "nearest_neighbours_A": {"B": [2.75]}, "guest_hirshfeld_moment_muB": 5.59, "guest_bader_charge_e": 0.11, "largest_move_of_a_sheet_atom_A": 0.03, "cell_moment_muB": {"r²SCAN+rVV10": 6.0, "HSE06+rVV10": 6.0, "rev-vdW-DF2": 6.0, "RPBE": 6.0}, "highest_filled_and_lowest_empty_level_from_the_upper_vacuum_eV": {"r²SCAN+rVV10": [-4.46, -1.88], "HSE06+rVV10": [-4.46, -1.78]}}, "top_of_the_path": {"height_A": 0.26, "nearest_neighbours_A": {"N": [1.95, 2.07, 2.38], "B": [1.98, 2.08, 2.39]}, "guest_hirshfeld_moment_muB": 0.04, "guest_bader_charge_e": 1.03, "sheet_bonds_opened": ["B–N from 1.53 to 3.36 Å", "B–N from 1.53 to 2.92 Å"], "largest_move_of_a_sheet_atom_A": 1.71, "cell_moment_muB": {"r²SCAN+rVV10": 0.0, "HSE06+rVV10": 0.0, "rev-vdW-DF2": 0.0, "RPBE": 0.0}, "highest_filled_and_lowest_empty_level_from_the_upper_vacuum_eV": {"r²SCAN+rVV10": [-4.56, -3.11], "HSE06+rVV10": [-5.07, -2.78]}, "energy_of_bending_the_sheet_alone_eV": 9.71}, "path": {"about": "From above to below, in r²SCAN+rVV10. Energies count from the landing from above, and the images' include the smearing's entropy.", "steps": [{"minimum_eV": 0.0, "height_A": 2.76, "nearest_neighbours_A": {"B": [2.75]}}, {"hop": "climbed", "top_eV": 1.85, "images_height_A": [2.76, 2.8, 1.84, 1.4, 1.21, 1.14], "images_eV": [0.0, 0.01, 1.02, 1.85, 1.71, 1.59], "images_cell_moment_muB": [6.0, 6.0, 4.0, 2.0, 2.0, 2.0]}, {"minimum_eV": 1.59, "height_A": 1.14, "nearest_neighbours_A": {"N": [2.0, 2.01], "B": [2.01, 2.13, 2.46]}}, {"hop": "climbed", "top_eV": 3.45, "images_height_A": [1.14, 0.26, -0.79, -1.23, -1.32, -1.87, -2.78, -2.8, -2.76], "images_eV": [1.59, 3.45, 2.86, 2.03, 1.81, 0.99, 0.0, 0.01, 0.0], "images_cell_moment_muB": [2.0, 0.0, 2.0, 2.0, 2.0, 4.0, 6.0, 6.0, 6.0]}, {"minimum_eV": 0.0, "height_A": -2.76, "nearest_neighbours_A": {"B": [2.75]}}], "higher_paths_tops_eV": [3.82]}, "structures": {"about": "Cartesian positions in Å, from r²SCAN+rVV10, of the guest and of 24 of the sheet's atoms about its way.", "cell": [[15.896, 0.0, 0.0], [-7.948, 13.767, 0.0], [0.0, 0.0, 14.0]], "empty": ["B 0.00 1.53 0.00", "N 1.32 0.76 0.00", "B -1.32 3.82 0.00", "N 0.00 3.06 0.00", "B 2.65 -3.06 0.00", "B 1.32 -0.76 0.00", "N 2.65 -1.53 0.00", "B 2.65 1.53 0.00", "N 3.97 0.76 0.00", "B 1.32 3.82 0.00", "N 2.65 3.06 0.00", "B 3.97 -0.76 0.00", "N -3.97 0.76 0.00", "B -2.65 -3.06 0.00", "N -1.32 -3.82 0.00", "B -3.97 -0.76 0.00", "N -2.65 -1.53 0.00", "B -2.65 1.53 0.00", "N -1.32 0.76 0.00", "N -2.65 3.06 0.00", "B 0.00 -3.06 0.00", "N 1.32 -3.82 0.00", "B -1.32 -0.76 0.00", "N 0.00 -1.53 0.00"], "landing_from_above": ["Mo 1.17 -0.86 2.77", "B 0.00 1.53 0.00", "N 1.32 0.77 0.00", "B -1.33 3.83 0.00", "N 0.00 3.06 0.00", "B 2.65 -3.06 0.00", "B 1.33 -0.76 0.03", "N 2.66 -1.53 0.00", "B 2.65 1.53 0.00", "N 3.98 0.77 0.00", "B 1.32 3.83 0.00", "N 2.65 3.06 0.00", "B 3.98 -0.76 0.00", "N -3.98 0.77 0.00", "B -2.65 -3.06 0.00", "N -1.33 -3.83 0.00", "B -3.98 -0.76 0.00", "N -2.65 -1.53 0.00", "B -2.65 1.53 0.00", "N -1.33 0.77 0.00", "N -2.65 3.06 0.00", "B 0.00 -3.07 0.00", "N 1.32 -3.83 0.00", "B -1.33 -0.76 0.00", "N -0.01 -1.53 0.00"], "top_of_the_path": ["Mo 0.46 -0.40 0.51", "B -0.05 1.81 -0.26", "N 1.25 1.14 -0.39", "B -1.37 3.95 -0.09", "N -0.05 3.26 -0.14", "B 2.73 -3.25 0.08", "B 1.68 -1.67 1.40", "N 2.78 -1.75 0.42", "B 2.62 1.67 -0.16", "N 3.91 0.77 0.00", "B 1.31 3.95 -0.11", "N 2.64 3.17 -0.09", "B 3.99 -0.80 0.14", "N -4.02 0.82 -0.06", "B -2.63 -3.05 0.05", "N -1.31 -3.87 0.11", "B -4.04 -0.72 -0.05", "N -2.73 -1.48 -0.02", "B -2.73 1.65 -0.07", "N -1.41 0.93 -0.13", "N -2.70 3.15 -0.08", "B 0.12 -3.36 0.42", "N 1.42 -4.02 -0.02", "B -1.54 -0.61 0.00", "N 0.43 -2.30 1.33"]}, "run_times": ["relaxation with r²SCAN+rVV10 in our DFT code (2 atoms): 4 s on 8 vCPUs (AMD EPYC).", "starting structures, relaxed by the learned potential PET-MAD-S 1.6 (72 atoms): 60 s on 4 vCPUs (AMD EPYC).", "r²SCAN+rVV10 relaxations in our DFT code, with searches for lower electronic states, 9 runs (72 to 73 atoms): 30 to 581 s each on 16 vCPUs (AMD EPYC).", "a search for resting places and paths, by the learned potential PET-MAD-S 1.6 (73 atoms): 513 s on 8 vCPUs (AMD EPYC).", "r²SCAN+rVV10 climbing elastic band in our DFT code, with a search for lower electronic states at its top, 3 runs (73 atoms): 468 to 2,103 s each on 16 vCPUs (AMD EPYC).", "single points in our DFT code, with searches for lower electronic states, by r²SCAN+rVV10, rev-vdW-DF2, RPBE, 4 runs (1 to 73 atoms): 44 to 205 s each on 16 vCPUs (AMD EPYC).", "HSE06+rVV10 single point in our DFT code, started from r²SCAN+rVV10's, with searches for lower electronic states, 4 runs (1 to 73 atoms): 12 to 27 s each on one H200.", "single points in our DFT code, with searches for lower electronic states, by r²SCAN+rVV10 (72 atoms): 45 s on 16 vCPUs (AMD EPYC).", "r²SCAN+rVV10 relaxation of the solid metal in our DFT code (1 atoms): 9 s on 8 vCPUs (AMD EPYC)."]}